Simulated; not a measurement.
{"reaction": "[ZnMe(OH)]2 → 2 ZnMe(OH)", "what": "Splitting the dimer of hydroxo(methyl)zinc, in the gas", "ligands": {"Me": "methyl", "OH": "hydroxo"}, "about": "Each species is calculated as one uncharged molecule in vacuum, in its lowest form found, whatever its form in a real solid, liquid or vapour. Molecules are chosen to fill series, and some have never been made.", "series": ["Splitting the dimer of Zn(OH)Z, in the gas", "Splitting the dimer of ZnMeZ, in the gas"], "method": {"program": "The DFT code, in Gaussian basis sets, with all electrons and scalar relativity (X2C).", "structures": "Shapes, conformers and spins were searched with the learned potential OrbMol-v2. The lowest few of each spin were then relaxed in PBE0-D3(BJ), which also gave the harmonic vibrations. That used x2c-TZVPPall on C and H, and the energies' basis on other atoms.", "energies": "Single points on those structures, each with a search for lower electronic states, in x2c-TZVPPall (quadruple zeta from K on) with added diffuse functions, and with no counterpoise correction. Open shells are unrestricted, and so is a singlet where that lowers it. Each species has the spin that is lowest in ωB97M-V, which is the main method. ωB97M(2) is a double hybrid.", "CCSD(T)": "On restricted Hartree–Fock orbitals, in x2c-TZVPPall, plus MP2's change on going to x2c-QZVPPall with added diffuse functions. Hf to Hg instead have cc-pwCVTZ-PP and cc-pwCVQZ-PP, with core potentials. The valence is correlated, with any shells just under it, and the rest is frozen. It isn't extrapolated to a complete basis.", "thermal_terms": "An ideal gas at 1 bar, of rigid rotors with PBE0-D3(BJ)'s unscaled harmonic vibrations. The entropy of modes under about 100 cm⁻¹ is damped by Grimme's formula. Only one conformer counts, so entropies and free energies of floppy molecules are rough. All the methods share these terms, and the spin–orbit shift.", "charges_and_bond_orders": "Intrinsic charges and spin populations come from the DFT code's own form of intrinsic atomic orbitals, and bond orders are Wiberg–Mayer indices in similar orbitals.", "spin_orbit_coupling": "Only degenerate radicals' first-order lowering is counted, from their PBE0 orbitals, or for a free atom from the DFT code's built-in PBE atom."}, "check_against_measurements": "This reaction counts as unchecked, as the check had too few cases like it. On 20 measured enthalpies of splitting dimers (halides of Li, Na, K, Al, Ga, In, Sn and Fe, and Al2Me6), ωB97M-V is off by a mean of 5 kJ/mol (3.1%), and passes the marks that were set beforehand.", "check_of_the_search": "Of 139 random reactions that were searched again, with 2.5 times the effort and other random starts, 0 of 263 species and 2 of 32 saddles came out over 4 kJ/mol lower. The largest fall in a barrier was 41 kJ/mol (13%). The reaction enthalpies moved by a mean of 0.1 kJ/mol (0.04%). That leaves out 1 whose repeat hadn't ended.", "products_less_reactants": {"enthalpy_at_298_K_kJ_per_mol": {"ωB97M-V": 140.3, "PBE0-D3(BJ)": 133.6, "r²SCAN-D4": 137.1, "ωB97M(2)": 140.2, "CCSD(T)": 152.6}, "agreement": "The 5 values agree on its sign. They span 19 kJ/mol, or 14% of ωB97M-V's.", "its_parts_kJ_per_mol": {"ωB97M-V electronic energy": 145.9, "spin–orbit shift": 0.0, "PBE0-D3(BJ) zero-point energy": -5.6, "heating to 298 K": 0.1}, "PBE0-D3(BJ)_entropy_at_298_K_J_per_mol_K": 166, "ωB97M-V_Gibbs_energy_at_1_bar_kJ_per_mol": {"298 K": 91, "500 K": 55, "700 K": 20}, "D3(BJ)_dispersion's_part_of_PBE0's_value_kJ_per_mol": 8.6}, "ceilings_on_the_rate": {"method": "A rough ceiling, as no path was searched: the equilibrium constant, times the rate at which the two products would rejoin if every collision of hard spheres 5 Å across did so, and at most kT/h. A barrier to rejoining, a change of spin or the need to line up makes the real rate lower, perhaps by powers of ten. It's the forward rate alone, in the high-pressure limit, so a small molecule at a reactor's pressure can be far slower, and a surface far faster. The rates aren't checked against measurements, and an error of 10 kJ/mol changes one 8-fold at 300 °C. The methods share their entropies, whose error can be tenfold too, and isn't in the spread.", "200 °C": {"log10_of_the_rate_per_s": {"ωB97M-V": 2.8, "PBE0-D3(BJ)": 3.6, "r²SCAN-D4": 3.2, "ωB97M(2)": 2.8, "CCSD(T)": 1.5}, "spread_across_methods_in_powers_of_ten": 2.1, "in_ωB97M-V": {"set_by": "the products' parting", "ΔH_kJ_per_mol": 138, "log10_of_the_prefactor_of_exp(−ΔH/RT)_per_s": 18.0}}, "300 °C": {"log10_of_the_rate_per_s": {"ωB97M-V": 5.5, "PBE0-D3(BJ)": 6.1, "r²SCAN-D4": 5.8, "ωB97M(2)": 5.5, "CCSD(T)": 4.4}, "spread_across_methods_in_powers_of_ten": 1.7, "in_ωB97M-V": {"set_by": "the products' parting", "ΔH_kJ_per_mol": 136, "log10_of_the_prefactor_of_exp(−ΔH/RT)_per_s": 17.9}}, "400 °C": {"log10_of_the_rate_per_s": {"ωB97M-V": 7.4, "PBE0-D3(BJ)": 7.9, "r²SCAN-D4": 7.7, "ωB97M(2)": 7.4, "CCSD(T)": 6.5}, "spread_across_methods_in_powers_of_ten": 1.5, "in_ωB97M-V": {"set_by": "the products' parting", "ΔH_kJ_per_mol": 134, "log10_of_the_prefactor_of_exp(−ΔH/RT)_per_s": 17.8}}}, "species": [{"species": "[ZnMe(OH)]2", "name": "hydroxo(methyl)zinc dimer", "formula": "C2H8O2Zn2", "spin": "singlet", "starts_relaxed": {"by the learned potential": 64, "by DFT, until clearly higher": 1}, "in_PBE0-D3(BJ)": {"bonds_to_the_centre": [{"ligand": "Me", "count": 2, "distances_Å": {"Zn–C": 1.931}, "bond_order": 0.66, "relaxed_force_constant_N_per_m": 226, "ligand's_intrinsic_charge_e": -0.55}, {"ligand": "OH", "count": 2, "binds": "bridging", "distances_Å": {"Zn–O": [1.942, 1.944]}, "sum_of_those_bonds'_orders": 0.42, "ligand's_intrinsic_charge_e": -0.79}], "angles_degrees": {"C–Zn–O": [140, 141], "O–Zn–O": [79]}, "distance_between_the_centres_Å": 3.005, "bond_order_between_the_centres": 0.0, "centre's_charge_e": {"intrinsic": 1.34, "Bader": 1.07}, "dipole_moment_D": 0.08, "highest_filled_level_eV": -7.24, "orbital_gap_eV": 6.52, "zero_point_energy_kJ_per_mol": 258.6, "entropy_at_298_K_J_per_mol_K": 450, "strongest_harmonic_infrared_bands_[cm⁻¹,km/mol]": [[299, 122], [475, 87], [576, 90], [804, 204], [3981, 114]], "atoms_Å": "Zn 0.000 0.000 0.000; C 1.342 -1.279 -0.538; H 0.914 -2.028 -1.207; H 2.169 -0.794 -1.060; H 1.749 -1.803 0.329; O -1.648 0.096 1.027; H -2.098 -0.588 1.515; Zn -2.067 1.988 0.896; C -3.367 3.283 1.496; H -2.903 4.011 2.166; H -4.187 2.805 2.034; H -3.790 3.832 0.652; O -0.448 1.883 -0.177; H 0.033 2.578 -0.616"}}, {"species": "ZnMe(OH)", "name": "hydroxo(methyl)zinc", "formula": "CH4OZn", "spin": "singlet", "starts_relaxed": {"by the learned potential": 32, "by DFT, until clearly higher": 3}, "in_PBE0-D3(BJ)": {"bonds_to_the_centre": [{"ligand": "Me", "count": 1, "distances_Å": {"Zn–C": 1.905}, "bond_order": 0.67, "relaxed_force_constant_N_per_m": 245, "ligand's_intrinsic_charge_e": -0.52}, {"ligand": "OH", "count": 1, "distances_Å": {"Zn–O": 1.769}, "bond_order": 0.43, "relaxed_force_constant_N_per_m": 351, "ligand's_intrinsic_charge_e": -0.76}], "angles_degrees": {"C–Zn–O": [176]}, "centre's_charge_e": {"intrinsic": 1.28, "Bader": 0.99}, "dipole_moment_D": 1.83, "highest_filled_level_eV": -8.07, "orbital_gap_eV": 7.42, "zero_point_energy_kJ_per_mol": 126.5, "entropy_at_298_K_J_per_mol_K": 308, "strongest_harmonic_infrared_bands_[cm⁻¹,km/mol]": [[691, 77], [713, 67], [722, 29], [756, 56], [3934, 48]], "atoms_Å": "Zn 0.000 0.000 0.000; C 0.301 -1.876 -0.137; H -0.290 -2.297 -0.952; H 0.019 -2.383 0.787; H 1.354 -2.084 -0.336; O -0.361 1.731 0.031; H 0.122 2.260 0.665"}}], "notes_on_the_results": {"remarks": ["The dimer is bridged by 2 OH."]}, "run_times": ["search over shapes, conformers and spins, with the learned potential OrbMol-v2, 2 runs (7 to 14 atoms): 20 to 90 s each on 4 vCPUs (Intel Xeon).", "PBE0-D3(BJ) relaxations and vibrations, in the DFT code (14 atoms): 207 s on 8 vCPUs (Intel Xeon).", "single points in four functionals, with PBE0's charges and bond orders, in the DFT code (14 atoms): 72 s on 8 vCPUs (AMD EPYC).", "PBE0-D3(BJ) relaxations and vibrations, in the DFT code (7 atoms): 71 s on 4 vCPUs (AMD EPYC).", "single points in four functionals, with PBE0's charges and bond orders, in the DFT code (7 atoms): 22 s on 4 vCPUs (AMD EPYC).", "CCSD(T) in a triple-zeta basis, and MP2 in a quadruple-zeta one, in the DFT code (14 atoms): 393 s on 16 vCPUs (AMD EPYC).", "CCSD(T) in a triple-zeta basis, and MP2 in a quadruple-zeta one, in the DFT code (7 atoms): 13 s on 8 vCPUs (AMD EPYC)."]}